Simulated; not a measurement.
{"formula": "Ta3Ni4", "space_group": "I4/mmm", "property": "orbital make-up of the electronic states", "method": {"name": "r²SCAN, with Löwdin's projections of the states", "program": "our DFT code", "known_error": "In our tests on 61 crystals, our DFT code and VASP agreed within 0.05 eV on a centre and 1 point on a share nine times in ten, but another choice of orbitals often changes a share by 10 to 60% of itself, and typically moves a centre by 0.1 eV, or by 0.3 for an early metal's d and 0.7 for a metal's p."}, "notes": ["Our DFT code projects the states on free atoms' orbitals, made orthogonal by Löwdin's method, and our own script averages over energy, so counts and shares are approximate.", "A shell's centre is the mean energy of the middle 80% of its filled states, over all its element's atoms, and its marks are the means around their 10% and 90% points. Its count includes its share of the bonds, so a formally empty shell has one too.", "Energies are from the Fermi level, and states are counted down to −12 eV, or −17 for Ta 5d. A shell may have gaps between its marks, so its centre is a mean and needn't be a level. Weight in a distant band can pull a mark far out, and the centre too.", "Densities of states are of both spins, and are converged to about 5%, except beside narrow peaks and in dips. Those at the Fermi level are averaged over about 0.1 eV, so beside a steep edge they take in its tail.", "The rest of the states lies in shells that aren't named, such as most elements' outer s, or in no orbital, as between the atoms. Most metals' empty p shells aren't projected on, so their neighbours' counts and shares take in part of that weight.", "These states are calculated without spin–orbit coupling, which would split Ta 5d."], "structure": {"cell": {"a": 3.142, "c": 19.391}, "sites": [["Ta", "2a", 0, 0, 0], ["Ta", "4e", 0, 0, 0.2976], ["Ni", "4e", 0, 0, 0.1355], ["Ni", "4e", 0, 0, 0.4329]], "relaxed_in": "r²SCAN", "starting_structure": "a calculated one from the Alexandria database"}, "values": {"filled_shells": {"Ta 5d": {"electrons_per_atom": 4.1, "centre_eV": -2.91, "lower_mark_eV": -4.9, "upper_mark_eV": -0.9}, "Ni 3d": {"electrons_per_atom": 8.8, "centre_eV": -2.28, "lower_mark_eV": -3.9, "upper_mark_eV": -1.1}}, "states_at_the_fermi_level_per_eV_per_atom": 0.47, "mean_states_per_eV_per_atom_in_ranges_from_the_fermi_level": {"−1.5 to 0 eV": 1.33, "−0.3 to 0 eV": 0.46, "0 to 0.3 eV": 0.48, "0 to 1.5 eV": 0.62}, "shares_at_the_fermi_level_percent": {"Ta 5d": 43, "Ni 3d": 34, "the rest": 23}, "states_at_the_fermi_level_per_eV_per_atom_of_its_element": {"Ta 5d": 0.47, "Ni 3d": 0.28}}, "ground_state": {"method": "r²SCAN", "program": "our DFT code", "energy_above_hull_meV_per_atom": 30, "magnetic_order": "none"}, "notes_on_the_results": {"notes": ["Within 1.5 eV of the Fermi level the density of states, per eV and atom and averaged over about 0.1 eV, is highest (3.23) at −1.30 eV. It stays above half of that from −1.78 to −0.98 eV. Within 1.5 eV of the Fermi level it is lowest (0.35) at +0.75 eV."]}, "run_times": {"this_property": ["Our DFT code, r²SCAN single point with density of states (7 atoms, 11×11×11 k-mesh, 21×21×21 k-mesh for the density of states): 25 s on 16 vCPUs (AMD EPYC)."]}}